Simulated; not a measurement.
{"formula": "SrRhTeO6", "space_group": "P-31c", "property": "orbital make-up of the electronic states", "method": {"name": "r²SCAN, with Löwdin's projections of the states", "program": "our DFT code", "known_error": "In our tests on 61 crystals, our DFT code and VASP agreed within 0.05 eV on a centre and 1 point on a share nine times in ten, but another choice of orbitals often changes a share by 10 to 60% of itself, and typically moves a centre by 0.1 eV, or by 0.3 for an early metal's d and 0.7 for a metal's p."}, "notes": ["Our DFT code projects the states on free atoms' orbitals, made orthogonal by Löwdin's method, and our own script averages over energy, so counts and shares are approximate.", "A shell's centre is the mean energy of the middle 80% of its filled states, over all its element's atoms, and its marks are the means around their 10% and 90% points. Its count includes its share of the bonds, so a formally empty shell has one too.", "What a shell has below the lowest energy that is counted, as in the 2s bands of N, O and F, is left out, so its count can be short.", "Energies are from the valence-band top, and states are counted down to −12 eV, or −17 for Te 5s. A shell may have gaps between its marks, so its centre is a mean and needn't be a level. Weight in a distant band can pull a mark far out, and the centre too.", "The shares of the highest filled and the lowest empty state are means over any states that are degenerate with them. Those within 0.3 eV can differ, since a flatter band nearby can outweigh that state.", "The rest of the states lies in shells that aren't named, such as most elements' outer s, or in no orbital, as between the atoms. Most metals' empty p shells aren't projected on, so their neighbours' counts and shares take in part of that weight.", "The empty d shell of Sr is projected on for the shares, and not for the counts.", "The d shell of Sr is wide enough to take in part of the neighbours' states, so its weight in the filled states can be too high.", "These states are calculated without spin–orbit coupling, which would split Te 5p.", "The remaining notes are on the crystal's structure and ground state.", "The magnetic orders were compared without spin–orbit coupling, which is strong on Rh, and can change which is lowest.", "r²SCAN can choose the wrong magnetic order, or give one to a crystal that really has none."], "caution": "The crystal's structure or ground state is in some doubt; see the notes after the results.", "structure": {"cell": {"a": 5.209, "c": 10.8}, "sites": [["Sr", "2b", 0, 0, 0], ["Rh", "2c", "1/3", "2/3", 0.25], ["Te", "2d", "2/3", "1/3", 0.25], ["O", "12i", 0.0073, 0.3778, 0.6494]], "relaxed_in": "r²SCAN", "starting_structure": "a calculated one from the Alexandria database"}, "values": {"filled_shells": {"Rh 4d": {"electrons_per_atom": 6.9, "centre_eV": -3.18, "lower_mark_eV": -6.5, "upper_mark_eV": -0.3}, "Te 5s": {"electrons_per_atom": 0.8, "centre_eV": -10.07, "lower_mark_eV": -10.3, "upper_mark_eV": -6.3}, "Te 5p": {"electrons_per_atom": 1.2, "centre_eV": -6.18, "lower_mark_eV": -7.0, "upper_mark_eV": -3.3}, "O 2p": {"electrons_per_atom": 5.0, "centre_eV": -3.46, "lower_mark_eV": -6.4, "upper_mark_eV": -1.4}}, "shares_within_0.3_eV_of_the_valence_band_top_percent": {"Rh 4d": 52, "O 2p": 44, "Sr 4d": 1, "Te 5p": 1, "the rest": 2}, "shares_within_0.3_eV_of_the_conduction_band_bottom_percent": {"Rh 4d": 58, "O 2p": 38, "Sr 4d": 1, "Te 5p": 1, "the rest": 2}, "shares_of_the_highest_filled_state_percent": {"Rh 4d": 51, "O 2p": 46, "Te 5p": 1, "the rest": 2}, "shares_of_the_lowest_empty_state_percent": {"Rh 4d": 62, "O 2p": 32, "Sr 4d": 2, "Te 5p": 2, "the rest": 1}, "other_spins_edge_below_the_valence_band_top_eV": 0.23, "other_spins_edge_above_the_conduction_band_bottom_eV": 2.08, "top_and_bottom_have_opposite_spins": false}, "ground_state": {"method": "r²SCAN", "program": "our DFT code", "energy_above_hull_meV_per_atom": 9, "magnetic_order": "ferromagnetic", "kind_of_order_is_decided_in_this_method": false}, "notes_on_the_results": {"notes": ["The remaining notes are on the crystal's structure and ground state.", "The magnetic order is undecided, since the lowest states are too close to rank with confidence.", "The gap depends on the order: in r²SCAN and on the same k-points, another state, with opposed spins and no net moment, has a gap that is 0.10 eV wider.", "A distortion to a lower symmetry strains the crystal by up to 1.5% and shifts atoms by up to 0.04 Å, which is averaged out in the structure that is given.", "Without a U, the gap in r²SCAN of a compound with moments on an open d shell can be several times too narrow."]}, "run_times": {"this_property": ["Our DFT code, r²SCAN single point with density of states, 2 runs (18 atoms, 147 k-points, 864-point k-mesh for the density of states, spin-polarised): 78 to 95 s each on 16 vCPUs (AMD EPYC).", "Of these, the runs added for the analysis of the shells (methods run: r²SCAN) used 21 vCPU-minutes.", "Of these, the runs added for the analysis of the band edges (methods run: r²SCAN) used 25 vCPU-minutes.", "A calculation may also rest on runs that weren't added for it."]}}